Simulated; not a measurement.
{"formula": "RbMnSn2I8", "space_group": "P-1", "property": "magnetic ground state among collinear orders", "method": {"name": "r²SCAN+U+rVV10 (U = 1.7 eV on Mn)", "program": "dft", "known_error": "On oxides and halides with a U in our tests, it told rightly whether a magnet has a net moment or is an antiferromagnet in 158 of 184, missed measured ordered moments by 0.3 μB on average, and gave an order to 10 of 11 that really have none. Its competing phases and elements may have used any of our builds. Put on one zero, their energies agreed within 0.13 meV per atom in nine of ten, but about one magnetic run in fifty ended in another state."}, "notes": ["The moments are spins alone, and a site's is that within a sphere whose radius is about 0.4 of its atom's shortest bond.", "A label such as I3 counts that element's sites, in the structure's order.", "The values with spin–orbit coupling rest on a further run, with no atom moved and the spins started along c. All the others leave it out.", "In our tests on five chlorides and bromides, the gap in r²SCAN with a U was up to 1.5 eV too narrow."], "caution": "Some of these results are doubtful; see the notes after them.", "values": {"magnetic_order": "antiferromagnetic", "kind_of_order_is_decided_in_this_method": true, "net_moment_μB_per_formula_unit": 0.0, "site_moments_μB": {"Mn": [4.53, -4.53], "I3": [0.13, -0.13], "I4": [0.09, -0.09], "I2": [0.19, -0.19]}, "with_spin_orbit": {"sizes_of_spin_moments_μB": {"Mn": 4.52, "I": {"from": 0.0, "to": 0.18}}}, "without_it_on_the_same_k_points": {"sizes_of_spin_moments_μB": {"Mn": 4.53, "I": {"from": 0.0, "to": 0.19}}}, "list_of_orders_from_another_structure_or_filling": [{"order": "the ground state's order (spins opposed in half of the Mn–Mn pairs at 7.28 Å, none at 7.38 Å and all at 9.29 Å)", "energy_meV_per_magnetic_atom": -24}, {"order": "spins opposed in all of the Mn–Mn pairs at 7.28 Å, all at 7.38 Å and none at 9.29 Å", "energy_meV_per_magnetic_atom": -2.5}, {"order": "spins opposed in all of the Mn–Mn pairs at 7.28 Å, none at 7.38 Å and all at 9.29 Å", "energy_meV_per_magnetic_atom": -2.4}, {"order": "spins opposed in none of the Mn–Mn pairs at 7.28 Å, all at 7.38 Å and none at 9.29 Å", "energy_meV_per_magnetic_atom": -0.9}, {"order": "parallel spins", "energy_meV_per_magnetic_atom": 0}]}, "structure": {"cell": {"a": 7.384, "b": 14.559, "c": 9.29, "alpha": 87.58, "beta": 73.05, "gamma": 93.2}, "sites": [["Rb", "2i", 0.0066, 0.7477, 0.9926], ["Mn", "2i", 0.0014, 0.7498, 0.5008], ["Sn", "2i", 0.4528, 0.9601, 0.255], ["Sn", "2i", 0.465, 0.4554, 0.256], ["I", "2i", 0.179, 0.6158, 0.6292], ["I", "2i", 0.188, 0.1141, 0.627], ["I", "2i", 0.1962, 0.879, 0.6291], ["I", "2i", 0.2119, 0.363, 0.6336], ["I", "2i", 0.2363, 0.027, 0.0346], ["I", "2i", 0.2365, 0.5264, 0.0397], ["I", "2i", 0.3408, 0.7692, 0.2218], ["I", "2i", 0.3489, 0.2653, 0.2187]], "relaxed_in": "r²SCAN+U+rVV10 (U = 1.7 eV on Mn)", "starting_structure": "a calculated one from the Alexandria database"}, "ground_state": {"method": "r²SCAN+U+rVV10", "program": "dft", "energy_above_hull_meV_per_atom": 105}, "notes_on_the_results": {"notes": ["By their coarse meshes of k-points, the list's energies can be several meV off.", "The runs in the list of orders had another structure, spin state or filling of the orbitals than the ground state, so their energies don't measure the coupling of its spins.", "The crystal's relaxation began in space group P-1 with 12 atoms in the primitive cell, and didn't keep that symmetry.", "Spins are opposed in half of the Mn–Mn pairs at 7.28 Å and in none at 7.38 Å. The spins form (011) layers 3.9 Å apart, two up and two down. With its spins parallel, the net moment is 4.00 μB per formula unit, which counts the spin outside the spheres too.", "This is the lowest state found from 19 collinear starts. The list's distances and energies, per Mn, are from rougher runs with fewer k-points, on one structure from earlier in the search, far from the final one. With the two compared states relaxed and with the full k-points, this state lies 5.6 meV per Mn below parallel spins. The list leaves out further states, from −0.7 up.", "Parallel spins gain 72 meV per Mn by a distortion that changes the crystal's symmetry, to which an opposed order led, and the comparison allows for that.", "The electrons with a U may settle in several states, and this is the lowest that a search found in this cell.", "The ground state's band edges weren't searched for again with spin–orbit coupling, so its gap with that may be too wide."]}}